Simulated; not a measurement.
{"step": "CH3CH2CH2CH2* → CH3CH2CH2CH* + H*", "face": "IrAl(110)", "about": "Part of a network of reactions for the thermal atomic layer deposition of IrAl on itself. The slab was cut from the crystal at rev-vdW-DF2's lattice (a = 3.006 Å), and is 6.5 Å thick, with its lowest 50% of atoms held and Al and Ir outermost. In rev-vdW-DF2 it had the lowest surface energy, by only 1 to 3%, of 8 endings of 5 low-index faces that aren't polar, each in its smallest cell, at chemical potentials midway between those of the film's equilibria with its two neighbouring solids. In rev-vdW-DF2's tests of this slab with Cl, CO and an adatom, a finer k-mesh than the energies' moved an energy of adsorption by up to 0.04 eV (2.2%), a wider cell (where the site was the same) by 0.02 eV (1.0%), and more held layers by 0.08 eV (4.1%), where the percentages are of those energies' mean size.", "method": "Plane-wave PAW DFT in our DFT code. rev-vdW-DF2 made the structures and vibrations, from starts that learned potentials proposed, and r²SCAN+rVV10, optB88-vdW and RPBE are single points on those structures. optB88-vdW is close kin to rev-vdW-DF2, so their agreement shows little, and RPBE has no dispersion, so it binds large fragments too weakly. A star marks what is adsorbed. Each fragment is alone in its cell on a clean face, where a film that grows is crowded and rough. Energies are electronic, with no zero-point energy unless they say so. The slab is Al32Ir32, with its lowest 32 atoms held, in a cell of 1.02 nm² by 25 Å, with a dipole correction. Its k-mesh is 2×2 shifted for structures and 3×3 for energies, which are extrapolated from a Gaussian smearing of 0.2 eV. Each energy had a search for lower electronic states. rev-vdW-DF2's also tested for a magnet, and the other methods have spin only where it found one. Wavenumbers are with the slab held still, so by the reduced mass the stretch of a bond to one of its atoms is too low, by up to about half where that atom is much the lighter. Reactants and products are each at their lowest found, and apart, from runs that aren't among those timed here. Atoms count as bonded within 1.22 times the sum of their covalent radii plus 0.1 Å, and hollows of different stacking aren't told apart.", "search": "The learned potential PET-MAD began 18 scans and 40 guesses with the bonds half made, and refined the lowest, which it also tried at 24 other places. Another learned potential climbed from 32 copies of the lowest tops. DFT tried 4 of the lowest paths, and a lower one may exist. Moves between sites and conformers are taken to be faster than the step. One calculator jumped between all these structures, which is the likely cause of any warning on its trajectory's energy.", "known_errors": ["Against 15 barriers of small molecules on Ru, Rh, Ir and NiAl, derived from measurements (three are those of functionals that match molecular beams, one of them RPBE), the mean absolute error was 0.41 eV (46% of the mean size) in rev-vdW-DF2, 0.50 (55%) in r²SCAN+rVV10, 0.35 (39%) in optB88-vdW and 0.16 (18%) in RPBE. On average rev-vdW-DF2 put the 7 from the gas 0.56 eV (77%) too low, the 5 splittings on the surface 0.29 eV (31%) too low and the 3 recombinations 0.28 eV (22%) too high. In rev-vdW-DF2, 29 differences between them of over 0.2 eV (0.87 on average) were 58% off, and 86% had the right sign. So rev-vdW-DF2 missed our pass mark (0.2 eV and 25%, with differences under 50% off and 85% right in sign). RPBE met it. Trends between faces are barely tested. No measured case had a halogen, a precursor or a large ligand, or was on Mo or a silicide.", "A random 162 steps were searched again on PET-MAD alone, about three times as hard and from another seed. In rev-vdW-DF2 its top was over 0.1 eV lower (about 14% of a typical barrier) in 24, and that much higher in 11. Only 10 of the lower ones were converged saddles that lead to the products, and those were at most 0.5 eV lower.", "As a test of the program alone, VASP made r²SCAN+rVV10 single points on the same structures for 1099 steps of smaller fragments without spin. Its barriers differed from our DFT code's by a mean 0.004 eV (0.6% of their mean size), and by at most 0.03."], "outcome": "The top is a saddle that was converged on DFT's forces, with a negative curvature along its mode. DFT relaxations from its two sides gave the structures before and after it. Those could stop at 0.05 eV/Å, so either may be a shelf and no true minimum.", "top_above_the_reactants_eV": {"rev-vdW-DF2": 0.58, "r²SCAN+rVV10": 0.56, "optB88-vdW": 0.68, "RPBE": 0.46, "range": "0.22 eV, 39% of their mean size (0.12 eV without RPBE)"}, "reaction_energy_eV": {"rev-vdW-DF2": -0.03, "r²SCAN+rVV10": -0.09, "optB88-vdW": 0.06, "RPBE": -0.02, "range": "0.15 eV, of values near zero (0.15 eV without RPBE)", "signs": "differ"}, "rates": {"about": "By transition-state theory, at kT/h over the highest in free energy of the top and the two sides, with no tunnelling, diffusion or count of equivalent paths. Where two fragments meet, a constant is per site, and is to be multiplied by both coverages. The adsorbate's atoms vibrate harmonically on a rigid slab, with imaginary modes and those under 50 cm⁻¹ raised to that, which understates the entropy of what is loosely bound.", "°C": [200, 300, 400], "forward": {"rev-vdW-DF2_zero_point_change_to_the_top_eV": -0.11, "rev-vdW-DF2_prefactor_over_the_top_at_300_°C_per_s": "1.7e+13", "log10_rate_constant_per_s": {"rev-vdW-DF2": [8.1, 9.1, 9.7], "r²SCAN+rVV10": [8.3, 9.2, 9.9], "optB88-vdW": [7.0, 8.2, 9.0], "RPBE": [9.3, 10.1, 10.6], "range": [2.3, 1.9, 1.6], "range_without_RPBE": [1.3, 1.0, 0.9]}}, "backward": {"rev-vdW-DF2_zero_point_change_to_the_top_eV": 0.0, "rev-vdW-DF2_prefactor_over_the_top_at_300_°C_per_s": "9.3e+12", "log10_rate_constant_per_s": {"rev-vdW-DF2": [6.5, 7.7, 8.5], "r²SCAN+rVV10": [6.0, 7.2, 8.1], "optB88-vdW": [6.4, 7.6, 8.4], "RPBE": [7.8, 8.7, 9.4], "range": [1.8, 1.5, 1.3], "range_without_RPBE": [0.5, 0.5, 0.4]}}}, "in_rev-vdW-DF2": {"apart": {"CH3CH2CH2CH2*": "C to 1 Ir", "CH3CH2CH2CH*": "C to 1 Al and 2 Ir; H to 1 Al", "H*": "H to 1 Ir"}, "along_the_path": {"before": {"eV_against_the_top_on_the_structures_mesh": -0.53, "parting_C1–H3_Å": 1.1, "bonded": "C to 1 Ir"}, "top": {"eV_against_the_top_on_the_structures_mesh": 0.0, "parting_C1–H3_Å": 1.58, "bonded": "C to 2 Ir; H to 1 Ir"}, "after": {"eV_against_the_top_on_the_structures_mesh": -0.27, "parting_C1–H3_Å": 2.42, "bonded": "C to 2 Ir; H to 1 Ir"}}, "at_the_top": {"bonds_to_the_slab_Å": {"C1–Ir(s)": [2.12, 2.36], "H3–Ir(s)": [1.66]}, "own_bonds_Å": {"C1–C4": 1.52, "C4–C7": 1.53, "C7–C10": 1.53}, "bader_charge_e": -0.21, "bader_charges_e": {"C1": -0.24, "C4": 0.05, "C7": 0.05, "C10": 0.03}, "work_function_eV": {"clean": 5.22, "with_it": 4.57}, "d_band_centre_of_the_bonded_atoms_when_clean_eV": -1.69, "largest_move_of_a_slab_atom_Å": 0.2, "wavenumbers_cm-1": "673i 21 55 84 102 174 216 247 307 388 453 610 720 840 869 983 997 1023 1065 1074 1204 1230 1271 1301 1320 1364 1400 1435 1450 1454 1946 2832 2907 2915 2921 2939 2950 3002 3016", "structure_Å": "C1 0.00 0.00 1.64; H2 -0.77 0.58 2.18; H3 -1.06 -1.17 1.58; C4 0.93 -0.60 2.69; H5 1.76 -1.17 2.23; H6 1.42 0.25 3.19; C7 0.26 -1.50 3.73; H8 -0.54 -0.93 4.24; H9 -0.23 -2.34 3.22; C10 1.26 -2.03 4.76; H11 0.77 -2.68 5.49; H12 2.05 -2.61 4.26; H13 1.74 -1.21 5.31; Ir(s) -0.89 -1.35 -0.07; Ir(s) 0.73 0.97 -0.09"}}, "run_times": ["a search for a fragment's poses with the learned potential PET-MAD (77 atoms): 357 s on 16 vCPUs (AMD EPYC).", "a search for a step's saddles with the learned potential PET-MAD (77 atoms): 293 s on 16 vCPUs (AMD EPYC).", "rev-vdW-DF2 search for a saddle and its ends in our DFT code, with the learned potential PET-MAD choosing the steps, 2 runs (77 atoms): 352 to 473 s each on 16 vCPUs (AMD EPYC).", "rev-vdW-DF2 relaxation of a slab in our DFT code (64 atoms): 18 s on 16 vCPUs (AMD EPYC).", "rev-vdW-DF2 single point on a slab in our DFT code, with a search for lower electronic states, 3 runs (64 to 77 atoms): 13 to 476 s each on 16 vCPUs (AMD EPYC, Intel Xeon).", "r²SCAN+rVV10 single point on a slab in our DFT code, with a search for lower electronic states, 2 runs (64 to 77 atoms): 79 to 188 s each on 16 vCPUs (AMD EPYC, Intel Xeon).", "optB88-vdW single point on a slab in our DFT code, with a search for lower electronic states, 2 runs (64 to 77 atoms): 30 to 36 s each on 16 vCPUs (AMD EPYC).", "RPBE single point on a slab in our DFT code, with a search for lower electronic states, 2 runs (64 to 77 atoms): 19 to 80 s each on 16 vCPUs (AMD EPYC, Intel Xeon).", "searches for saddles and their ends with a learned potential, and not DFT (77 atoms): 19 s on one shared H100.", "rev-vdW-DF2 force constants of an adsorbate by finite differences in our DFT code, 3 runs (77 atoms): 385 to 855 s each on 16 vCPUs (AMD EPYC, Intel Xeon)."]}